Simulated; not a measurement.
{"material": "amorphous SiO₂/largely crystalline HfO₂ with an oxide layer of 50% B and 50% Ca", "family": "dipole layers between amorphous silica and largely crystalline hafnia", "design": {"dopant": "Ca", "codopant": "B", "share": 50}, "added_cations_1e14_per_cm2": {"B": 3.63, "Ca": 3.63}, "method": "Learned potentials made this structure. NEP89 quenched the two films, and PET-MAD relaxed them, and then, with every mass set to 25 u, melted the middle of the stack at 5000 K, held it at 3200 K for 4.5 ps, cooled it to 1400 K in 9 ps and then to 100 K, and relaxed it. r²SCAN at 500 eV (PAW, Γ point, dipole correction) then relaxed it for up to 12 steps, towards 0.12 eV/Å. Atoms tagged 0 stayed where the potentials put them, and those tagged 2 moved as one body. The undoped stacks' and crystalline oxides' values were calculated beforehand in the DFT code, with the same PAW files. A threshold shift is the vacuum step of a blank, which is the same stack with a layer of HfO₂, less this stack's.", "check_against_measurements": "This method missed its check: for six elements, differences between mean shifts were 0.32 V off, where 0.25 was allowed and predicting no change gives 0.44. That supports a large change's direction, and not its size. The other quantities are unchecked. No measured shift was compared for B. No measured shift was compared for Ca.", "limits": "There is no silicon channel, gate metal or fixed charge, and the layer was put at the interface by hand. The potentials have no explicit long-range electrostatics. PET-MAD's energies favour large dipoles more than r²SCAN's do, so it probably exaggerates differences between layers. The slab's free faces can set its gap. The melt's height is fixed by an assumed volume for each oxide, which the added thickness mostly repeats.", "note": "This is one small glass. Its step scatters from glass to glass by 0.6 to 1.2 V, depending on the layer, so only the mean of many is a prediction. A state's shares are as the DFT code divides it among the atoms, and another division would give other shares.", "zero_of_the_shifts": "The blank only adds HfO₂ to HfO₂, which should shift nothing, yet its vacuum step lies 0.26 ± 0.05 V from that of the stack with no layer, for an unknown cause. So the zero of these shifts is unsure by about that much, and those from the blank were mostly more negative than the measured ones.", "threshold_shift_of_all_cells_V": {"mean": -0.657, "standard_error": 0.076, "cells": 128, "mean_from_the_stack_with_no_layer": -0.392}, "r2SCAN": {"vacuum_step_hafnia_less_silica_eV": 0.501, "slab_gap_eV": 3.768, "highest_filled_state_shares": {"O": 0.95, "Si": 0.0, "Hf": 0.05, "B": 0.0, "Ca": 0.0}, "lowest_empty_state_shares": {"O": 0.7, "Si": 0.27, "Hf": 0.01, "B": 0.0, "Ca": 0.02}, "threshold_shift_V": -1.298, "largest_force_left_eV_per_angstrom": 0.094, "dopants": {"B": {"effective_coordination_number": 2.96, "oxygen_bond_angstrom": 1.368, "share_of_its_oxygens_on_Si": 0.0, "share_of_its_oxygens_on_Hf": 0.82}, "Ca": {"effective_coordination_number": 4.7, "oxygen_bond_angstrom": 2.295, "share_of_its_oxygens_on_Si": 0.18, "share_of_its_oxygens_on_Hf": 0.76}}, "Si_O_Si_bridges": 47, "oxygens_on_one_Si": 2, "O_O_bonds": 0}, "structure_from_the_learned_potentials": {"cell_angstrom": [10.5, 10.5, 29.0], "elements": "O Si O O Si O O O Si O O O Si Si O O Si O O Si Si Si O O O O O O O Si Si O O Si O Si Si O Si O O O O O O O Si O O Si O Si O Si O Si O O O Si O O O Si O O Si Si O O O O O O Hf O O Hf O Hf O Hf O O Hf O O O O O O Hf O O Hf Hf O O Hf O Hf O O O O O O Hf Hf Hf O Hf O Hf Hf O Hf O O O O Hf O O O Hf Hf O O Hf O O O Hf O O Hf O O O Hf O O O O O B Ca O O O B O O O B Ca Ca B O Ca O", "tags": "111010011110011110000000011011011100110100001000111110100110100100001011222122221211212122112121111122112111112221121122112212211222121112221221111111111111111111", "positions_angstrom": [[10.497, 7.758, 12.244], [9.722, 9.161, 12.051], [5.962, 6.173, 9.263], [5.727, 4.44, 7.492], [2.991, 8.15, 11.119], [9.86, 3.636, 6.092], [4.069, 10.345, 7.831], [7.561, 7.741, 10.549], [0.663, 1.321, 12.093], [6.912, 3.92, 9.917], [5.943, 7.826, 12.888], [3.89, 1.062, 5.488], [5.192, 7.603, 6.276], [6.086, 0.955, 11.011], [9.329, 10.44, 17.642], [3.197, 5.78, 9.301], [1.71, 6.433, 9.388], [2.062, 2.992, 5.841], [9.553, 6.292, 6.25], [6.739, 4.906, 8.649], [4.602, 10.347, 6.285], [10.162, 10.208, 6.718], [0.714, 2.523, 8.028], [4.682, 3.587, 5.404], [3.867, 2.398, 7.747], [8.213, 9.071, 12.636], [2.237, 1.389, 12.451], [0.279, 1.008, 5.921], [8.988, 2.415, 9.44], [8.474, 8.616, 9.522], [3.622, 2.554, 6.127], [1.891, 7.995, 9.918], [4.811, 1.234, 12.0], [6.868, 8.506, 11.816], [6.201, 0.14, 6.453], [4.479, 6.776, 9.12], [0.89, 6.437, 12.062], [0.525, 1.387, 10.493], [4.22, 1.172, 8.773], [3.165, 0.989, 9.986], [7.399, 4.626, 5.516], [4.439, 8.884, 5.578], [8.222, 4.952, 7.963], [5.248, 6.187, 5.482], [5.669, 1.32, 9.478], [1.017, 6.368, 7.958], [5.783, 4.693, 5.899], [9.318, 7.638, 8.586], [8.84, 4.004, 11.72], [9.798, 3.97, 13.047], [3.128, 9.575, 11.821], [3.359, 0.674, 11.567], [0.066, 10.406, 12.67], [8.778, 4.847, 6.416], [6.307, 9.882, 11.153], [7.301, 9.563, 6.956], [8.658, 9.953, 6.177], [0.052, 2.549, 12.905], [2.481, 7.009, 12.256], [10.303, 7.266, 7.342], [7.365, 1.838, 11.436], [10.142, 0.188, 8.272], [4.367, 7.405, 7.646], [8.078, 3.064, 10.622], [7.586, 9.566, 8.558], [0.325, 8.695, 6.688], [10.347, 1.604, 9.039], [0.586, 2.57, 6.413], [0.841, 5.755, 10.581], [6.732, 8.081, 6.553], [9.492, 9.455, 10.474], [4.395, 7.791, 10.398], [8.762, 9.442, 21.582], [5.262, 6.719, 21.781], [1.763, 8.193, 23.167], [7.13, 0.298, 19.943], [3.504, 1.798, 23.59], [0.009, 0.357, 22.06], [5.256, 4.19, 21.584], [0.009, 5.606, 22.067], [6.476, 2.876, 15.656], [5.264, 8.192, 23.171], [4.916, 1.152, 17.299], [4.688, 7.212, 16.162], [7.01, 0.355, 22.068], [2.017, 2.63, 18.434], [7.008, 1.795, 23.596], [7.17, 5.234, 19.932], [0.012, 9.488, 23.534], [1.76, 6.719, 21.779], [1.527, 5.434, 17.827], [8.675, 3.855, 19.353], [1.759, 1.469, 21.775], [5.451, 9.637, 18.224], [8.756, 2.942, 23.172], [8.836, 9.73, 19.366], [1.477, 10.442, 17.727], [0.456, 2.128, 16.145], [3.37, 6.351, 17.5], [4.331, 4.331, 17.5], [1.757, 2.941, 23.168], [7.016, 9.489, 23.544], [9.525, 8.633, 14.89], [9.141, 4.039, 14.52], [3.512, 7.049, 23.59], [1.634, 3.866, 15.118], [8.956, 5.02, 17.746], [4.588, 2.922, 16.16], [0.288, 1.55, 18.274], [5.308, 4.652, 19.396], [0.009, 1.794, 23.592], [3.51, 5.606, 22.066], [8.761, 6.719, 21.78], [1.842, 9.406, 19.333], [1.583, 4.232, 19.43], [8.759, 1.472, 21.778], [8.408, 2.603, 15.857], [0.06, 0.3, 19.955], [3.514, 9.491, 23.542], [0.014, 7.046, 23.595], [10.416, 2.964, 19.738], [9.464, 6.792, 18.663], [5.268, 9.44, 21.586], [5.26, 1.468, 21.782], [8.772, 2.438, 17.857], [8.763, 8.193, 23.168], [7.009, 5.604, 22.069], [10.305, 5.443, 19.956], [7.694, 7.696, 16.049], [3.509, 0.355, 22.065], [7.0, 4.237, 23.545], [1.766, 9.44, 21.581], [5.296, 6.513, 18.479], [5.256, 2.943, 23.17], [3.472, 0.263, 19.947], [5.666, 9.727, 15.932], [5.3, 0.915, 19.396], [8.751, 4.192, 21.587], [7.014, 7.045, 23.596], [1.757, 4.19, 21.585], [6.157, 7.906, 17.344], [0.002, 4.237, 23.541], [3.505, 4.24, 23.542], [8.656, 0.945, 15.016], [7.857, 7.995, 18.766], [3.407, 5.2, 19.898], [9.067, 7.888, 15.896], [0.157, 5.343, 15.997], [3.975, 4.329, 14.697], [0.005, 8.327, 19.4], [2.852, 1.924, 15.651], [2.717, 4.742, 15.027], [9.971, 7.332, 16.779], [2.467, 6.035, 15.372], [0.343, 5.273, 13.046], [1.677, 2.565, 15.66], [7.454, 9.648, 14.66], [0.15, 10.317, 15.731], [5.293, 10.359, 17.028], [2.795, 7.936, 18.476], [4.416, 6.691, 14.071], [5.979, 2.791, 19.189]]}, "structure_after_r2SCAN": {"cell_angstrom": [10.5, 10.5, 29.0], "elements": "O Si O O Si O O O Si O O O Si Si O O Si O O Si Si Si O O O O O O O Si Si O O Si O Si Si O Si O O O O O O O Si O O Si O Si O Si O Si O O O Si O O O Si O O Si Si O O O O O O Hf O O Hf O Hf O Hf O O Hf O O O O O O Hf O O Hf Hf O O Hf O Hf O O O O O O Hf Hf Hf O Hf O Hf Hf O Hf O O O O Hf O O O Hf Hf O O Hf O O O Hf O O Hf O O O Hf O O O O O B Ca O O O B O O O B Ca Ca B O Ca O", "tags": "111010011110011110000000011011011100110100001000111110100110100100001011222122221211212122112121111122112111112221121122112212211222121112221221111111111111111111", "positions_angstrom": [[10.482, 7.762, 12.25], [9.71, 9.171, 12.088], [5.961, 6.171, 9.25], [5.727, 4.44, 7.492], [2.998, 8.152, 11.12], [9.86, 3.636, 6.092], [4.069, 10.345, 7.831], [7.556, 7.733, 10.534], [0.663, 1.357, 12.092], [6.924, 3.93, 9.921], [5.91, 7.759, 12.809], [3.89, 1.062, 5.488], [5.192, 7.603, 6.276], [6.087, 0.944, 11.0], [9.451, 10.746, 17.813], [3.197, 5.779, 9.296], [1.712, 6.448, 9.391], [2.062, 2.992, 5.841], [9.553, 6.292, 6.25], [6.739, 4.906, 8.649], [4.602, 10.347, 6.285], [10.162, 10.208, 6.718], [0.714, 2.523, 8.028], [4.682, 3.587, 5.404], [3.867, 2.398, 7.747], [8.185, 9.057, 12.64], [2.239, 1.406, 12.447], [0.279, 1.008, 5.921], [8.986, 2.417, 9.44], [8.477, 8.616, 9.533], [3.622, 2.554, 6.127], [1.909, 8.009, 9.895], [4.815, 1.237, 11.983], [6.856, 8.488, 11.805], [6.201, 0.14, 6.453], [4.479, 6.776, 9.12], [0.892, 6.454, 12.053], [0.541, 1.429, 10.486], [4.22, 1.172, 8.773], [3.165, 1.01, 9.98], [7.399, 4.626, 5.516], [4.439, 8.884, 5.578], [8.222, 4.952, 7.963], [5.248, 6.187, 5.482], [5.675, 1.317, 9.462], [1.017, 6.368, 7.958], [5.783, 4.693, 5.899], [9.318, 7.638, 8.586], [8.825, 4.004, 11.755], [9.8, 3.998, 13.082], [3.124, 9.588, 11.801], [3.355, 0.684, 11.564], [0.028, 10.461, 12.625], [8.778, 4.847, 6.416], [6.311, 9.877, 11.142], [7.301, 9.563, 6.956], [8.658, 9.953, 6.177], [0.069, 2.589, 12.914], [2.467, 7.013, 12.221], [10.303, 7.266, 7.342], [7.364, 1.831, 11.427], [10.142, 0.188, 8.272], [4.367, 7.405, 7.646], [8.085, 3.068, 10.636], [7.586, 9.566, 8.558], [0.325, 8.695, 6.688], [10.347, 1.604, 9.039], [0.586, 2.57, 6.413], [0.82, 5.778, 10.566], [6.732, 8.081, 6.553], [9.483, 9.447, 10.493], [4.395, 7.808, 10.373], [8.902, 9.725, 21.706], [5.402, 7.002, 21.905], [1.903, 8.477, 23.291], [7.308, 0.565, 20.052], [3.644, 2.081, 23.714], [0.149, 0.64, 22.184], [5.395, 4.473, 21.708], [0.149, 5.889, 22.192], [6.529, 3.082, 16.078], [5.404, 8.476, 23.295], [5.017, 1.039, 17.393], [4.988, 7.349, 16.233], [7.15, 0.638, 22.192], [2.132, 3.018, 18.45], [7.148, 2.078, 23.72], [7.236, 5.27, 20.017], [0.152, 9.772, 23.658], [1.9, 7.002, 21.903], [1.533, 5.947, 17.978], [8.955, 4.312, 19.472], [1.899, 1.753, 21.899], [5.765, 9.627, 18.386], [8.896, 3.225, 23.296], [9.0, 9.894, 19.496], [1.605, 10.759, 17.892], [0.555, 2.34, 16.286], [3.593, 6.696, 17.547], [4.241, 4.716, 17.672], [1.896, 3.224, 23.292], [7.155, 9.772, 23.668], [9.67, 9.002, 14.772], [9.171, 4.136, 14.558], [3.652, 7.332, 23.714], [1.831, 3.998, 15.26], [9.209, 5.386, 17.774], [4.658, 3.013, 16.715], [0.389, 1.85, 18.456], [5.349, 4.864, 19.508], [0.149, 2.078, 23.716], [3.65, 5.889, 22.19], [8.901, 7.003, 21.904], [2.029, 9.71, 19.464], [1.75, 4.568, 19.538], [8.899, 1.755, 21.902], [8.465, 2.837, 16.073], [0.172, 0.584, 20.088], [3.654, 9.775, 23.666], [0.153, 7.33, 23.719], [10.634, 3.282, 19.908], [10.175, 7.069, 18.478], [5.407, 9.723, 21.71], [5.4, 1.751, 21.906], [8.921, 2.799, 18.062], [8.903, 8.476, 23.292], [7.149, 5.888, 22.193], [10.467, 5.764, 20.051], [7.985, 7.772, 15.909], [3.649, 0.639, 22.189], [7.14, 4.521, 23.669], [1.906, 9.724, 21.705], [5.51, 6.716, 18.579], [5.396, 3.226, 23.294], [3.608, 0.491, 20.071], [6.036, 9.729, 16.1], [5.431, 0.963, 19.476], [8.891, 4.475, 21.711], [7.154, 7.328, 23.72], [1.897, 4.473, 21.709], [6.571, 7.96, 17.411], [0.142, 4.52, 23.665], [3.645, 4.524, 23.666], [8.699, 1.201, 15.205], [8.326, 8.126, 18.644], [3.525, 5.548, 20.055], [9.311, 8.111, 15.712], [0.314, 5.494, 15.91], [4.214, 4.348, 15.023], [0.253, 8.626, 19.548], [2.984, 2.068, 15.95], [2.964, 4.819, 15.231], [10.34, 7.62, 16.508], [2.706, 6.147, 15.467], [0.363, 5.288, 13.045], [1.82, 2.721, 15.866], [7.614, 9.92, 14.646], [0.27, 10.53, 15.97], [5.556, 10.317, 17.182], [2.996, 8.3, 18.515], [4.747, 6.565, 14.255], [5.486, 2.913, 18.985]]}, "run_times": ["melt and quench of 2 cells with the learned potential PET-MAD, 64 runs (162 atoms): 2,116 to 6,489 s each on 4 vCPUs (AMD EPYC, Intel Xeon).", "r²SCAN relaxation, 128 runs (162 atoms): 113 to 1,052 s each on 16 vCPUs (AMD EPYC, Intel Xeon).", "HSE06 single point, 4 runs (162 atoms): 430 to 796 s each on 16 vCPUs (AMD EPYC, Intel Xeon)."]}